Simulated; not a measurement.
{"series": "A vacancy of Ti, in a stack of orthorhombic Hf₀.₅Zr₀.₅O₂ between TiN(111) electrodes with 5.6 more O per nm², by its depth", "what_changes": "its depth", "about": "These values are gathered from the members' own records, and the series may have further members that aren't given here. A pair of members is compared in the methods that have both. The methods disagree on it if two put it in opposite orders, each by more than any stated margin, and it's otherwise too close to tell if one is within that margin. Signs are counted likewise. A percentage is null where the mean size is within the margin. Agreement between methods doesn't show that they're right.", "quantities": [{"quantity": "the formation energy at the electrode's Fermi level, with atoms from their elements, in eV", "methods_and_checks": ["Plane-wave PAW DFT, with waves that fade out about a cutoff of 510 eV and end at 561, a shifted 2×2×1 k-mesh and 0.2 eV of Gaussian smearing, extrapolated to none. The meta-GGA r²SCAN relaxed all the atoms, and so did the screened hybrid HSE06 for a defect that was put over 3.5 Å into the oxide. The other values, with the meta-GGA LAK's and the GGA PBEsol's, are single points on r²SCAN's structures. Each functional's last run had a search for lower electronic states, and a free spin unless a note says otherwise. A hybrid gives the oxide the widest gap of these, and is the least suited to the metal. Against 10 measured barriers for electrons, in stacks with stoichiometric interfaces, HSE06 was 1.34 eV off on average (42% of their size), mostly too low. That failed our check, as it did no better between like cases than predicting no change. Against 8 measured barriers for electrons, in stacks with oxidised interfaces, HSE06 was 0.80 eV off on average (25% of their size), mostly too low. That failed our check, as it did no better between like cases than predicting no change. A defect's shift of the barrier had the measured sign in 9 of 9 cases in HSE06, as a median over sites, though 7 of those medians were under 0.1 eV. No formation energy or size of a shift was checked. The cell is neutral, so any charge on the defect comes from the electrodes, whose Fermi level sets it. Every value is for this cell's 6.3 × 10¹³ defects per cm², with no correction to a lone defect. Inside the oxide that density favours smaller charges, lowers a positive defect's levels and raises a negative one's. No value has vibrations or temperature. The oxide's first layer at interface 1 is polarised the other way, which makes a head-to-head wall about 5 Å in, with an extra O atom. The Zr atoms at the head-to-head wall can trap electrons, which then count in the charge state of a defect beside them."], "members": [{"member": "2.3 Å inside the electrode from interface 1, where Ti98 had six N", "note": "In LAK, r²SCAN and PBEsol the oxide's inner atoms hold a little charge at the Fermi level, in the tails of the electrode's states or in states of their own. The clean oxide has filled states of its own in its gap, 1.1 eV under the Fermi level in r²SCAN. With a free spin HSE06 makes a false magnet of this electrode (0.19 μB on its average atom), so its values here have no spin.", "HSE06": 2.88, "LAK": 2.39, "r²SCAN": 3.1, "PBEsol": 3.71}, {"member": "in the electrode's outer plane at interface 1, where Ti121 had three N and three O", "note": "In LAK, r²SCAN and PBEsol the oxide's inner atoms hold a little charge at the Fermi level, in the tails of the electrode's states or in states of their own. The clean oxide has filled states of its own in its gap, 1.1 eV under the Fermi level in r²SCAN. With a free spin HSE06 makes a false magnet of this electrode (0.19 μB on its average atom), so its values here have no spin.", "HSE06": 1.04, "LAK": 0.62, "r²SCAN": 1.34, "PBEsol": 1.92}], "agreement": {"margin": 0.05, "all methods": {"on_each_member's_sign": {"agree": 2, "disagree": 0}, "on_each_pair's_order": {"agree": 1, "disagree": 0}}, "LAK against HSE06": {"on_each_member's_sign": {"agree": 2, "disagree": 0}, "on_each_pair's_order": {"agree": 1, "disagree": 0}, "mean_difference": -0.455, "mean_absolute_difference_as_percent_of_the_mean_size": 23.2, "mean_absolute_difference_in_changes_between_members_as_percent_of_their_mean_size": 3.8}, "r²SCAN against HSE06": {"on_each_member's_sign": {"agree": 2, "disagree": 0}, "on_each_pair's_order": {"agree": 1, "disagree": 0}, "mean_difference": 0.26, "mean_absolute_difference_as_percent_of_the_mean_size": 13.3, "mean_absolute_difference_in_changes_between_members_as_percent_of_their_mean_size": 4.3}, "PBEsol against HSE06": {"on_each_member's_sign": {"agree": 2, "disagree": 0}, "on_each_pair's_order": {"agree": 1, "disagree": 0}, "mean_difference": 0.855, "mean_absolute_difference_as_percent_of_the_mean_size": 43.6, "mean_absolute_difference_in_changes_between_members_as_percent_of_their_mean_size": 2.7}}}, {"quantity": "the shift of the electron barrier at the nearer interface, in eV", "methods_and_checks": ["Plane-wave PAW DFT, with waves that fade out about a cutoff of 510 eV and end at 561, a shifted 2×2×1 k-mesh and 0.2 eV of Gaussian smearing, extrapolated to none. The meta-GGA r²SCAN relaxed all the atoms, and so did the screened hybrid HSE06 for a defect that was put over 3.5 Å into the oxide. The other values, with the meta-GGA LAK's and the GGA PBEsol's, are single points on r²SCAN's structures. Each functional's last run had a search for lower electronic states, and a free spin unless a note says otherwise. A hybrid gives the oxide the widest gap of these, and is the least suited to the metal. Against 10 measured barriers for electrons, in stacks with stoichiometric interfaces, HSE06 was 1.34 eV off on average (42% of their size), mostly too low. That failed our check, as it did no better between like cases than predicting no change. Against 8 measured barriers for electrons, in stacks with oxidised interfaces, HSE06 was 0.80 eV off on average (25% of their size), mostly too low. That failed our check, as it did no better between like cases than predicting no change. A defect's shift of the barrier had the measured sign in 9 of 9 cases in HSE06, as a median over sites, though 7 of those medians were under 0.1 eV. No formation energy or size of a shift was checked. The cell is neutral, so any charge on the defect comes from the electrodes, whose Fermi level sets it. Every value is for this cell's 6.3 × 10¹³ defects per cm², with no correction to a lone defect. Inside the oxide that density favours smaller charges, lowers a positive defect's levels and raises a negative one's. No value has vibrations or temperature. The oxide's first layer at interface 1 is polarised the other way, which makes a head-to-head wall about 5 Å in, with an extra O atom. The Zr atoms at the head-to-head wall can trap electrons, which then count in the charge state of a defect beside them."], "members": [{"member": "2.3 Å inside the electrode from interface 1, where Ti98 had six N", "note": "In LAK, r²SCAN and PBEsol the oxide's inner atoms hold a little charge at the Fermi level, in the tails of the electrode's states or in states of their own. The clean oxide has filled states of its own in its gap, 1.1 eV under the Fermi level in r²SCAN. With a free spin HSE06 makes a false magnet of this electrode (0.19 μB on its average atom), so its values here have no spin.", "HSE06": 0.03, "LAK": 0.02, "r²SCAN": 0.02, "PBEsol": 0.01}, {"member": "in the electrode's outer plane at interface 1, where Ti121 had three N and three O", "note": "In LAK, r²SCAN and PBEsol the oxide's inner atoms hold a little charge at the Fermi level, in the tails of the electrode's states or in states of their own. The clean oxide has filled states of its own in its gap, 1.1 eV under the Fermi level in r²SCAN. With a free spin HSE06 makes a false magnet of this electrode (0.19 μB on its average atom), so its values here have no spin.", "HSE06": 0.15, "LAK": 0.11, "r²SCAN": 0.11, "PBEsol": 0.08}], "agreement": {"margin": 0.02, "all methods": {"on_each_member's_sign": {"agree": 1, "disagree": 0, "too_close_to_tell": 1}, "on_each_pair's_order": {"agree": 1, "disagree": 0}}, "LAK against HSE06": {"on_each_member's_sign": {"agree": 1, "disagree": 0, "too_close_to_tell": 1}, "on_each_pair's_order": {"agree": 1, "disagree": 0}, "mean_difference": -0.025, "mean_absolute_difference_as_percent_of_the_mean_size": 27.8, "mean_absolute_difference_in_changes_between_members_as_percent_of_their_mean_size": 25.0}, "r²SCAN against HSE06": {"on_each_member's_sign": {"agree": 1, "disagree": 0, "too_close_to_tell": 1}, "on_each_pair's_order": {"agree": 1, "disagree": 0}, "mean_difference": -0.025, "mean_absolute_difference_as_percent_of_the_mean_size": 27.8, "mean_absolute_difference_in_changes_between_members_as_percent_of_their_mean_size": 25.0}, "PBEsol against HSE06": {"on_each_member's_sign": {"agree": 1, "disagree": 0, "too_close_to_tell": 1}, "on_each_pair's_order": {"agree": 1, "disagree": 0}, "mean_difference": -0.045, "mean_absolute_difference_as_percent_of_the_mean_size": 50.0, "mean_absolute_difference_in_changes_between_members_as_percent_of_their_mean_size": 41.7}}}]}